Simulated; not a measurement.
{"formula": "Ti2Zn5Al", "space_group": "Pbam", "property": "optical response and colour of a metal", "method": {"name": "r²SCAN", "program": "dft", "known_error": "In our tests on 21 metals, its reflectance near 633 nm missed the measured one by 4 percentage points in the median, but by 19 to 28 in copper, TiN and AuAl₂, and in an earlier test by 38 in VN."}, "notes": ["The spectrum is that of independent particles, without local fields or spin–orbit coupling. The free electrons' damping isn't calculated, but taken as 0.1 eV. The transitions between bands are smeared by 0.1 eV, and their lifetimes, which would smooth peaks and dips, are left out.", "A reflectance is a flat surface's at normal incidence, and the colour is that of its mirror reflection in daylight. They and ε are means over polarisations. The film is free-standing and has that mean ε, and the sunlight is AM1.5G. The sphere is far smaller than the wavelength, and a value for a range is a mean over photon energy.", "The lowest plasmon is taken as the first energy at which ε₁ rises through zero with an ε₂ under 2, or under 5 if that zero is sharp. The strongest peak of energy loss can lie far higher. Over 8 eV ε₁ often grazes zero, so the plasmon can be many eV wide, and another zero could have counted. Its energy hasn't been tested against measurement."], "structure": {"cell": {"a": 5.505, "b": 11.011, "c": 3.869}, "sites": [["Ti", "4g", 0.2428, 0.3766, 0], ["Zn", "2b", 0, 0, 0.5], ["Zn", "4g", 0.243, 0.1264, 0], ["Zn", "4h", 0.0047, 0.7513, 0.5], ["Al", "2d", 0, 0.5, 0.5]], "relaxed_in": "r²SCAN", "starting_structure": "a guess, made by putting other elements into another crystal's structure, and relaxing or resizing it with learned potentials"}, "values": {"unscreened_plasma_energy_of_free_electrons_eV": 3.95, "least_unscreened_plasma_energy_over_polarisations_eV": 3.76, "polarisation_of_plasmon_and_onset": "none, as they are those of the mean ε", "lowest_plasmon_eV": 14.49, "interband_onset_eV": null, "reflectance_percent": {"450 nm": 40, "550 nm": 48, "633 nm": 48, "650 nm": 48}, "permittivity_at_633_nm": {"ε1": 1.8, "ε2": 16}, "interband_ε2": {"0.5 eV": 44, "0.75 eV": 30, "1 eV": 29, "1.25 eV": 20, "1.5 eV": 17, "2 eV": 16, "3 eV": 9.3, "5 eV": 20}, "colour_CIELAB": {"L*": 74, "a*": -2, "b*": 8, "C*": 8}, "sunlight_absorbed_by_an_opaque_piece_percent": 47, "daylight_through_a_10_nm_film_percent": 30, "width_of_hyperbolic_range_eV": 0.0, "absorption_of_a_small_sphere_in_water_um2_per_um3": {"400 to 700 nm": 18, "700 to 1350 nm": 7.0}, "mean_interband_ε2_from_800_to_2500_nm": 26}, "ground_state": {"method": "r²SCAN", "program": "dft", "energy_above_hull_meV_per_atom": 0, "magnetic_order": "none"}, "notes_on_the_results": {"notes": ["The free electrons' plasma energy is 3.95 eV (3.8 along a, 4.0 along b and 4.1 along c). The mean ε₁ first rises through zero at 1.57 eV, but with an ε₂ of 17 that is too damped to count as a plasmon. The lowest zero that is sharp, or has little loss, is the plasmon at 14.49 eV.", "Up to 8 eV, the mean ε₂ of the transitions between bands has a local peak of 24 at 4.8 eV. It is already over 1 at 0.3 eV, the lowest energy that is looked at, so no onset is given. A clear window, in which it stays under 1 just above the plasmon, is looked for only where the plasmon lies under 5 eV.", "At 633 nm, depending on the polarisation, it reflects 48% along a, 50% along b and 46% along c, a contrast of 4 points.", "Between 0.5 and 5 eV, a small sphere of it in water absorbs with its most prominent peak at 3.00 eV, where its cross-section for each volume is 24 μm² per μm³ and ε is 2.6 + 9.7i for the polarisation that absorbs most. The sphere's plasmon needs ε₁ near −3.5 and a small ε₂.", "From 1.52 eV to 1.79 eV, ε₁ is negative for one polarisation and positive for another, and that is the widest of several such stretches. But to count as hyperbolic it has to be larger in size than ε₂ in both, and no such range is 0.05 eV wide. Within that stretch it comes nearest at 1.56 eV, where ε is −0.13 + 17i along a, 0.73 + 17i along b and −0.74 + 18i along c."]}, "run_times": {"this_property": ["r²SCAN single point with independent-particle optics (16 atoms, 252 k-points, 126-point k-mesh for the optics, 182 bands, k·p interpolation between the k-points): 3.0 min on 4 vCPUs (AMD EPYC)."]}}